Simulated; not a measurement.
{"formula": "Zn3BeTe4", "space_group": "P-43m", "property": "point defect", "of": {"defect": "Te vacancy"}, "method": {"name": "HSE06 supercell at one k-point, with the atoms held where r²SCAN+rVV10 left them after a search in PBEsol, and corrected for its size", "program": "VASP 6.6.1, with our DFT code for the band gap and the permittivities, and pydefect 0.10.1 for the correction", "known_error": "Seven anion vacancies' levels were 0.5 eV from measured ones on average."}, "notes": ["Charges from +2 to −4 were calculated, in a supercell of 48 atoms whose images lie 10.3 Å apart. There, at one mean-value k-point, away from Γ, VASP relaxed 20 defect structures with PBEsol, and then, with r²SCAN+rVV10, the best at each charge that the defect held. A relaxation stops, often at its first step in the second functional, once it is predicted to gain under 4 meV more in the first or 8 meV in the second, and that gain is counted. One that runs out of steps may have up to 50 meV left. The size correction (after Kumagai and Oba) uses a static permittivity of 9.8.", "The remaining notes are on the crystal's structure and ground state.", "The gap in r²SCAN+rVV10 is typically 20 to 30% too narrow, by our tests.", "With spin–orbit coupling a gap in r²SCAN+rVV10 is usually too narrow, so it needn't be nearer the real one than the gap without."], "caution": "Some of these results are doubtful; see the notes after them.", "values": {"host_band_gap_eV": 2.78, "stable_charges": [2, 0, -2], "further_charges_may_be_stable": true, "transition_levels": [{"charges": "+2/0", "above_valence_band_eV": 0.95, "below_conduction_band_eV": 1.83}, {"charges": "0/-2", "above_valence_band_eV": 1.72, "below_conduction_band_eV": 1.06}]}, "structure": {"cell": {"a": 5.972}, "sites": [["Zn", "3c", 0, 0.5, 0.5], ["Be", "1a", 0, 0, 0], ["Te", "4e", 0.2393, 0.2393, 0.2393]], "relaxed_in": "r²SCAN+rVV10", "starting_structure": "a calculated one, made by putting other elements into a structure from the Materials Project or the Crystallography Open Database and relaxing it with the learned potential PET-OMat"}, "ground_state": {"method": "r²SCAN+rVV10", "program": "our DFT code", "energy_above_hull_meV_per_atom": 12, "magnetic_order": "none"}, "notes_on_the_results": {"notes": ["VASP then ran HSE06 on seven of the defect's structures and on the perfect cell, with the atoms held. Those are the states that were stable in r²SCAN or might become so, and the hybrid hasn't tested any other charge. The valence-band top is the perfect cell's highest level, moved by r²SCAN's step from its k-point to the true top, and the gap of 2.8 eV is HSE06's by our DFT code. These values leave out spin–orbit coupling, which narrows the ground state's gap by 0.28 eV.", "The study in r²SCAN has these doubts. A charge more negative than −2 would be unusual for this defect, and isn't counted. Its last electrons may be trapped on the host's atoms beside it. With the Fermi level at the conduction-band bottom, Zn on Te's site and a distant vacancy of Zn together cost 1.3 eV less, so there this vacancy may turn into such a pair. Whether a charge more negative than −2 is stable isn't known, since that turns on an energy that this method can't give. The hybrid ran only on its structures, so a level beside a charge of −3 isn't settled here either.", "As the Fermi level rises through the gap, the defect's charge goes from +2 to 0, then −2. (+2/0) lies 0.95 eV above the valence-band top and 1.83 eV below the conduction-band bottom. It takes more than one electron at once (negative U), and there the charge +1 lies 0.48 eV higher. (0/−2) lies 1.72 eV above the valence-band top and 1.06 eV below the conduction-band bottom. It takes more than one electron at once (negative U), and there the charge −1 lies 0.21 eV higher.", "Counting from the valence-band top, the study from r²SCAN+rVV10's energies, in the same gap, has (+2/0) at 0.80 eV; (0/−2) at 1.58 eV; (−2/−3) at 2.63 eV. Not all of that study's levels are settled.", "At a charge of +2, its nearest Be (at first 2.48 Å away) moves about 0.65 Å outwards, and its 3 nearest Zn (at first 2.63 Å away) move about 0.55 Å outwards. At a charge of 0, its nearest Be (at first 2.48 Å away) moves about 0.6 Å outwards, and its 3 nearest Zn (at first 2.63 Å away) move by up to 0.4 Å outwards and 0.7 Å inwards. At a charge of −2, one Zn atom nearby moves 2.3 Å, into the empty site, and then has 1 Be at 2.26 Å and 2 Zn at 2.70 to 2.76 Å.", "At a charge of −2 it has in effect become Zn on Te's site beside a vacancy of Zn. No barrier to that change was calculated, so a plain vacancy may persist, with other levels. Only the nearest neighbours are listed, so longer bonds may be left out.", "HSE06 often makes so wide a gap too narrow, by a few tenths of an eV or, in the widest, by over 2 eV, so levels may lie further from one edge or both than is given, and one just inside the true gap may be missed."]}, "run_times": {"this_property": ["Our DFT code, r²SCAN single point, 2 runs (8 atoms): 6 s (54 k-points) and 8 s (256 k-points) on 4 vCPUs (AMD EPYC).", "Our DFT code, r²SCAN single point with band energies, 2 runs (8 atoms, 54 k-points): 5 s (bands at 4 k-points) and 8 s (bands at 19 k-points) on 4 vCPUs (AMD EPYC).", "Our DFT code, HSE06 single point (8 atoms, 54 k-points): 18 s on 16 vCPUs (AMD EPYC).", "Our DFT code, r²SCAN single point with band energies (8 atoms, 5×5×5 k-mesh, bands at 4 k-points): 9 s on 4 vCPUs (AMD EPYC).", "Our DFT code, r²SCAN DFPT Γ-point phonons, permittivity and Born charges with their ground state (8 atoms, 5×5×5 k-mesh, further k-points of its own for the field's response): 93 s on 4 vCPUs (Intel Xeon Platinum 8124M).", "pydefect, finite-size charge corrections, 28 runs: 2 to 4 s each on 4 vCPUs, summing to 66 s.", "Its runs, timed or not, include those on the perfect crystal, and the semilocal search for the defect's structures."]}}